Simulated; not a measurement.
{"formula": "KAmO2(CO3)", "space_group": "P6_3/mmc", "property": "electric field gradients and quadrupole couplings", "method": {"name": "r²SCAN", "program": "dft", "known_error": "In our tests on 74 crystals, none a known magnet or with a U, 83 quadrupole couplings lay typically 10% from the measured ones, but small ones can be far off, and in four salts with nearly degenerate d orbitals Fe's Mössbauer splittings were mostly 1.6 to 3 times too large."}, "notes": ["The gradients are for atoms at rest. Vzz is the tensor's principal value of largest size. A coupling is the size of eQVzz/h, for the isotope's tabulated quadrupole moment Q (Stone, IAEA, INDC(NDS)-0833, 2021). A site's number counts its element's sites in the structure's order.", "Spin–orbit coupling is left out, which can move the gradients at and beside Am. In our tests it moved some heavy elements' by next to nothing, and Bi's in Bi₂Se₃ by over half.", "The gradients are those of the magnetic state, whose order, uneven filling of the orbitals or slight distortion can give a site a gradient or an asymmetry that the structure's symmetry forbids. Where it makes a site's atoms differ, the largest is given. An NQR line leaves out the hyperfine field of that order, which would split it.", "The remaining notes are on the crystal's structure and ground state.", "Nearly all the compounds of Am from which the hull is built are copies of like elements' compounds, so a missing competing phase is likelier than usual.", "A partly filled 5f shell has several states in r²SCAN, and a calculation can end in one that is up to 0.1 eV per atom above the lowest, with another gap and another ranking of the magnetic orders. In our tests against measurement, r²SCAN bound trivalent americium too weakly, by about 0.8 eV for each Am atom, and tetravalent by 0.4. So it can make americium divalent where it really isn't.", "r²SCAN puts the filled 5f levels of americium too high and the empty ones too low, so the real gap may be much wider than r²SCAN's, as it was by 1.5 to 2 eV in our tests of three dioxides.", "The ground state's two gaps alone don't show whether spin–orbit coupling has inverted the bands.", "r²SCAN can choose the wrong magnetic order, or give one to a crystal that really has none."], "caution": "The crystal's structure or ground state is in some doubt; see the notes after the results.", "values": {"sites": {"K": {"Vzz_1e21_V_per_m2": -0.192, "asymmetry": 0.67, "Vzz_axis": "towards a neighbouring O", "isotope": "39K", "quadrupole_coupling_size_MHz": 0.28, "highest_NQR_line_MHz": 0.15}, "Am": {"Vzz_1e21_V_per_m2": null}, "C": {"Vzz_1e21_V_per_m2": 2.95, "asymmetry": 0.05}, "O1": {"Vzz_1e21_V_per_m2": 3.72, "asymmetry": 0.19, "isotope": "17O", "quadrupole_coupling_size_MHz": 2.3, "highest_NQR_line_MHz": 0.686}, "O2": {"Vzz_1e21_V_per_m2": 10.5, "asymmetry": 0.61, "isotope": "17O", "quadrupole_coupling_size_MHz": 6.52, "highest_NQR_line_MHz": 1.84}}}, "structure": {"cell": {"a": 5.13, "c": 9.795}, "sites": [["K", "2a", 0, 0, 0], ["Am", "2c", "1/3", "2/3", 0.25], ["C", "2d", "1/3", "2/3", 0.75], ["O", "4f", "1/3", "2/3", 0.0666], ["O", "6h", 0.8113, 0.6226, 0.25]], "relaxed_in": "r²SCAN", "starting_structure": "a guess, made by putting other elements into another crystal's structure, with its cell estimated from like compounds, by learned potentials and a fit to DFT's volumes"}, "ground_state": {"method": "r²SCAN", "program": "dft", "energy_above_hull_meV_per_atom": 20, "magnetic_order": "antiferromagnetic", "kind_of_order_is_decided_in_this_method": false}, "notes_on_the_results": {"notes": ["In 10²¹ V/m², Vzz comes out as +119 (asymmetry 0.06) at Am. That isn't given as a value, since the f shell may be partly filled, and this calculation can't be relied on for which of its orbitals are filled.", "The remaining notes are on the crystal's structure and ground state.", "The ground state's moments on americium are the spins alone, without the orbital moments that spin–orbit coupling brings. The real moments on americium, and their order, may be quite different, or they may vanish.", "The magnetic order is undecided, since the lowest states are too close to rank with confidence.", "The gap depends on the order: in r²SCAN and on the same k-points, another state, with a net moment of 4.0 μB per formula unit, has a gap that is 0.13 eV narrower.", "A distortion to a lower symmetry strains the crystal by up to 0.8% and shifts atoms by up to 0.02 Å, which is averaged out in the structure that is given."]}, "run_times": {"this_property": ["r²SCAN single point with electric field gradients (32 atoms, 300 k-points, spin-polarised): 5.5 min on 16 vCPUs (Intel Xeon)."]}}